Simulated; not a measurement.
{"formula": "TbRe2", "space_group": "P6_3/mmc", "property": "orbital make-up of the electronic states", "method": {"name": "r²SCAN, with Löwdin's projections of the states", "program": "our DFT code", "known_error": "In our tests on 61 crystals, our DFT code and VASP agreed within 0.05 eV on a centre and 1 point on a share nine times in ten, but another choice of orbitals often changes a share by 10 to 60% of itself, and typically moves a centre by 0.1 eV, or by 0.3 for an early metal's d and 0.7 for a metal's p."}, "notes": ["Our DFT code projects the states on free atoms' orbitals, made orthogonal by Löwdin's method, and our own script averages over energy, so counts and shares are approximate.", "A shell's centre is the mean energy of the middle 80% of its filled states, over all its element's atoms, and its marks are the means around their 10% and 90% points. Its count includes its share of the bonds, so a formally empty shell has one too.", "Energies are from the Fermi level, and states are counted down to −12 eV, or −17 for Tb 5d. A shell may have gaps between its marks, so its centre is a mean and needn't be a level. Weight in a distant band can pull a mark far out, and the centre too.", "Densities of states are of both spins, and are converged to about 5%, except beside narrow peaks and in dips. Those at the Fermi level are averaged over about 0.1 eV, so beside a steep edge they take in its tail.", "The rest of the states lies in shells that aren't named, such as most elements' outer s, or in no orbital, as between the atoms. Most metals' empty p shells aren't projected on, so their neighbours' counts and shares take in part of that weight.", "The d shell of Tb is wide enough to take in part of the neighbours' states, so its weight in the filled states and at the Fermi level can be too high.", "These states are calculated without spin–orbit coupling, which would split Re 5d.", "The remaining notes are on the crystal's structure and ground state.", "Tb is calculated as trivalent, with its 4f electrons held in the core, so their moment and levels are left out. Its PAW file is pslibrary's, regenerated with an added f projector that was set by agreement with VASP.", "The ground state's values with spin–orbit coupling are our DFT code's without it, plus the changes that VASP finds in r²SCAN, since our DFT code can't add it with our PAW files that hold 4f electrons in the core."], "structure": {"cell": {"a": 5.407, "c": 8.814}, "sites": [["Tb", "4f", "1/3", "2/3", 0.0617], ["Re", "2a", 0, 0, 0], ["Re", "6h", 0.8294, 0.6588, 0.25]], "relaxed_in": "r²SCAN", "starting_structure": "a calculated one from the Materials Project"}, "values": {"filled_shells": {"Tb 5d": {"electrons_per_atom": 2.3, "centre_eV": -2.38, "lower_mark_eV": -4.9, "upper_mark_eV": -0.6}, "Re 5d": {"electrons_per_atom": 5.9, "centre_eV": -2.74, "lower_mark_eV": -4.7, "upper_mark_eV": -0.9}}, "states_at_the_fermi_level_per_eV_per_atom": 0.73, "mean_states_per_eV_per_atom_in_ranges_from_the_fermi_level": {"−1.5 to 0 eV": 0.83, "−0.3 to 0 eV": 0.46, "0 to 0.3 eV": 0.9, "0 to 1.5 eV": 0.88}, "shares_at_the_fermi_level_percent": {"Re 5d": 72, "Tb 5d": 16, "the rest": 11}, "states_at_the_fermi_level_per_eV_per_atom_of_its_element": {"Tb 5d": 0.36, "Re 5d": 0.79}}, "ground_state": {"method": "r²SCAN", "program": "our DFT code", "energy_above_hull_meV_per_atom": 0, "magnetic_order_without_4f_moments": "none"}, "notes_on_the_results": {"notes": ["Within 1.5 eV of the Fermi level the density of states, per eV and atom and averaged over about 0.1 eV, is highest (1.10) at −1.40 eV. Within 1.5 eV of the Fermi level it is lowest (0.40) at −0.20 eV."]}, "run_times": {"this_property": ["Our DFT code, r²SCAN single point with density of states (12 atoms, 256 k-points, 1,568-point k-mesh for the density of states): 24 s on 16 vCPUs (AMD EPYC)."]}}